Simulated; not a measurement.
{"formula": "AgZn2Ga", "space_group": "Imm2", "property": "relaxed structure and formation energy", "method": {"name": "r²SCAN", "program": "dft", "known_error": "On alloys and other crystals with few anions or none in our tests, it missed measured formation enthalpies by 0.05 eV per atom and volumes by 1.5% on average. Its competing phases and elements may have used any of our builds. Put on one zero, their energies agreed within 0.13 meV per atom in nine of ten, but about one magnetic run in fifty ended in another state."}, "notes": ["The hull is built from a list of measured and predicted phases of these elements, in the same method. Most of those were relaxed by a learned potential and then loosely by DFT, which in a few left the potential's cell as it was.", "In our tests the cohesive energies of 22 transition metals missed by 0.4 eV per atom on average, and a compound carries its elements' errors in proportion.", "The states at the Fermi level are averaged over about 0.1 eV.", "The formation energy is relative to fcc Ag, hcp Zn and α-Ga.", "Our list of phases has no other structure of this formula, so none was compared."], "structure": {"cell": {"a": 2.889, "b": 8.964, "c": 4.838}, "sites": [["Ag", "2a", 0, 0, 0], ["Zn", "4d", 0, 0.2527, 0.318], ["Ga", "2b", 0, 0.5, 0.9938]], "relaxed_in": "r²SCAN", "before_relaxation": {"source": "a calculated one from the Alexandria database", "space_group": "Imm2", "cell": {"a": 2.9, "b": 9.612, "c": 4.75}, "sites": [["Ag", "2a", 0, 0, 0], ["Zn", "4d", 0, 0.2538, 0.3141], ["Ga", "2b", 0, 0.5, 0.9938]]}}, "values": {"formation_energy_eV_per_atom": 0.047, "energy_above_hull_meV_per_atom": 83, "cohesive_energy_eV_per_atom": 2.12, "band_gap_eV": 0.0, "states_at_fermi_level_per_eV_per_atom": 0.29, "unenhanced_sommerfeld_coefficient_mJ_per_K2_per_mol_of_atoms": 0.68, "density_g_per_cm3": 8.17, "volume_Å3_per_atom": 15.66, "magnetic_order": "none", "dimensions_of_bonding": 3, "is_polar": true, "nearest_neighbours_Å": {"Zn–Ga": 2.72, "Ag–Zn": 2.74}, "neighbours": {"Ag": "6 Zn (2 at 2.74 and 4 at 2.79 Å), 4 Ga (2 at 2.79 and 2 at 2.84 Å) and 2 Ag at 2.89 Å [anticuboctahedron]", "Zn": "3 Ga (1 at 2.72 and 2 at 2.82 Å), 3 Ag (1 at 2.74 and 2 at 2.79 Å) and 6 Zn (4 at 2.82 and 2 at 2.89 Å) [anticuboctahedron]", "Ga": "6 Zn (2 at 2.72 and 4 at 2.82 Å), 4 Ag (2 at 2.79 and 2 at 2.84 Å) and 2 Ga at 2.89 Å [anticuboctahedron]"}, "lowest_mixture_of_other_formulas": [{"formula": "AgZn2", "space_group": "Fd-3m", "share_of_atoms": 0.75, "formation_energy_eV_per_atom": -0.048, "structure_is_by_analogy": true}, {"formula": "Ga", "share_of_atoms": 0.25}], "energy_above_that_mixture_meV_per_atom": 83}, "notes_on_the_results": {"notes": ["DFT reaches this structure both by itself and after a learned potential has taken the relaxation's first steps. No distortion of lower symmetry was looked for, except any that an order of spins or orbitals brings, so the crystal may be unstable against one.", "No lower state came from starting with parallel spins."]}, "run_times": {"relaxation_and_ground_state": ["The learned potential PET-MAD, first guess at the structure, which DFT may not use (4 atoms): 11 s on 4 vCPUs (AMD EPYC).", "r²SCAN single point, 5 runs (4 atoms): from 5 s (135 k-points, spin-polarised) to 17 s (480 k-points, spin-polarised, light settings) on 4 vCPUs (Intel Xeon), summing to 55 s.", "r²SCAN relaxation, 4 runs (4 atoms): from 13 s (243 k-points, 2 steps) to 44 s (648 k-points, 9 steps) on 4 vCPUs (Intel Xeon), summing to 1.9 min.", "r²SCAN relaxation (4 atoms, 3,645 k-points, 7 steps): 16 s on 16 vCPUs (AMD EPYC).", "r²SCAN single point with band energies (4 atoms, 768 k-points, bands at 588 k-points): 24 s on 4 vCPUs (Intel Xeon).", "Together these used 18 vCPU-minutes."]}}